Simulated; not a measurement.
{"formula": "Rb2NpPu2Se6", "space_group": "C2/m", "property": "effective masses", "method": {"name": "r²SCAN+rVV10 without spin–orbit coupling or phonons, as the bare bands' conductivity masses, averaged over each edge's carriers at 300 K", "program": "The DFT code and BoltzTraP2 26.3.1"}, "notes": ["A carrier's mass is the harmonic mean over directions.", "The distance to the next band is the least at one k-point, among the states within 0.1 eV of the edge.", "A density-of-states mass is that of one band with both spins which would hold as many carriers.", "The moments are held in their order, which a real crystal may have lost at 300 K. Another order, even of nearly the same energy, can halve or double a heavy mass.", "Values are capped at 50 mₑ. A heavier mass is only rough, and the interpolation's noise can make it far too light.", "In reality an actinide's 5f bands are much changed by spin–orbit coupling and by correlation, which are left out, so the figures for any edge that is made of them are only a rough guide.", "Coordinates of k are in the reciprocal axes of the conventional cell.", "The remaining notes are on the crystal's structure and ground state.", "A partly filled 5f shell has several states in r²SCAN, and a calculation can end in one that is up to 0.1 eV per atom above the lowest, with another gap and another ranking of the magnetic orders.", "The ground state's moments on neptunium and plutonium are the spins alone, without the orbital moments that spin–orbit coupling brings. The real moments on neptunium and plutonium, and their order, may be quite different, or they may vanish.", "r²SCAN puts the filled 5f levels of neptunium and plutonium too high and the empty ones too low, so the real gap may be much wider than r²SCAN's.", "The ground state's two gaps alone don't show whether spin–orbit coupling has inverted the bands.", "With spin–orbit coupling a gap in r²SCAN+rVV10 is usually too narrow, unless the bands are inverted, so it needn't be nearer the real one than the gap without.", "r²SCAN+rVV10 can choose the wrong magnetic order, or give one to a crystal that really has none."], "caution": "Some of these results are doubtful; see the notes after them.", "values": {"electron_mass_mₑ": 6.4, "electron_masses_by_direction_mₑ": {"along b": 4.0, "along a": 4.6, "normal to the ab plane": "over 50"}, "electron_density_of_states_mass_mₑ": 9.1, "effective_density_of_conduction_states_at_300_K_per_cm3": 6.9e+20, "conduction_bottom_at": "zone-boundary point k = (0, 0, 0.5)", "distance_to_the_next_conduction_band_of_its_spin_eV": 0.0, "distance_to_the_conduction_bottom_of_the_other_spin_eV": 0.95, "hole_mass_mₑ": 18, "hole_masses_by_direction_mₑ": {"along a": 10, "along b": 15, "normal to the ab plane": "over 50"}, "hole_density_of_states_mass_mₑ": 12, "effective_density_of_valence_states_at_300_K_per_cm3": 1.1e+21, "valence_top_at": "zone-boundary point k = (0.5, 0.5, −0.5)", "distance_to_the_next_valence_band_of_its_spin_eV": 0.0, "distance_to_the_valence_top_of_the_other_spin_eV": 1.14}, "structure": {"cell": {"a": 7.385, "b": 12.651, "c": 8.357, "beta": 107.25}, "sites": [["Rb", "4g", 0, 0.1691, 0], ["Np", "2c", 0, 0, 0.5], ["Pu", "4h", 0, 0.3336, 0.5], ["Se", "4i", 0.2582, 0, 0.3067], ["Se", "8j", 0.2284, 0.1631, 0.6942]], "relaxed_in": "r²SCAN+rVV10", "starting_structure": "a calculated one from the Alexandria database"}, "ground_state": {"method": "r²SCAN+rVV10", "program": "dft", "energy_above_hull_meV_per_atom": 9, "magnetic_order": "ferromagnetic"}, "notes_on_the_results": {"notes": ["Spin–orbit coupling, which is left out, takes much of r²SCAN+rVV10's gap, so the real masses may be far from these, and even several times lighter.", "The conduction band comes within 0.02 eV of its bottom at the zone-boundary point k = (0.5, 0.5, −0.5) too.", "Electrons, whose edge lies at the zone-boundary point k = (0, 0, 0.5): 4.02 mₑ along b, 4.56 along a and 430 normal to the ab plane, with a harmonic mean of 6.37. Their band comes within 0.02 eV of that edge at the zone-boundary point k = (0.5, 0.5, −0.5), where the gap counts as direct. Their density-of-states mass, that of one band with both spins which would hold as many carriers as all their valleys do, is 9.10 mₑ. At the edge's own wavevector, the next band of its spin lies 0.13 eV higher. Among the states within 0.1 eV of the edge, that vertical distance falls to zero. The other spin's edge lies about 0.95 eV higher.", "Holes, whose edge lies at the zone-boundary point k = (0.5, 0.5, −0.5): 10.1 mₑ along a, 15.4 along b and 610 normal to the ab plane, with a harmonic mean of 18.1. Their density-of-states mass, that of one band with both spins which would hold as many carriers as all their valleys do, is 12.1 mₑ. At the edge's own wavevector, the next band of its spin lies 0.06 eV lower. Among the states within 0.1 eV of the edge, that vertical distance falls to zero. The other spin's edge lies about 1.14 eV lower.", "HSE06 puts the conduction bottom at zone-boundary point k = (0, 1, 0), so the electrons' masses may differ from these.", "HSE06 puts the valence top at Γ, so the holes' masses may differ from these.", "The gap of these bands, 0.62 eV, is well under HSE06's, 1.76, so their edges may be other states than the real ones, or have other shapes.", "The interpolation failed our checks on a uniform k-mesh of 180 points, so these masses are from one of 448, with any finer points near the band edges."], "on_the_method": {"known_error": "We have no test on magnets or on bands as narrow as its electrons' and holes', whose masses depend strongly on the functional, and whose real carriers often hop as small polarons."}}, "run_times": {"this_property": ["r²SCAN+rVV10 single point with band energies, 16 runs (11 atoms, 144 k-points, spin-polarised): from 4.5 min to 15 min (both of those: bands at 320 k-points) on 16 vCPUs, summing to 2.4 h.", "BoltzTraP2, band interpolation and Boltzmann transport (11 atoms, 12 bands, 615 irreducible k-points): 35 s on 4 vCPUs (AMD EPYC).", "BoltzTraP2, band interpolation and Boltzmann transport (11 atoms, 12 bands, 1,998 irreducible k-points): 3.6 min on 32 vCPUs (AMD EPYC).", "Together these used 41 vCPU-hours."]}}